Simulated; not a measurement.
{"formula": "Ce3CdAlS7", "space_group": "P6_3", "property": "orbital make-up of the electronic states", "method": {"name": "r²SCAN, with Löwdin's projections of the states", "program": "our DFT code", "known_error": "In our tests on 61 crystals, our DFT code and VASP agreed within 0.05 eV on a centre and 1 point on a share nine times in ten, but another choice of orbitals often changes a share by 10 to 60% of itself, and typically moves a centre by 0.1 eV, or by 0.3 for an early metal's d and 0.7 for a metal's p."}, "notes": ["Our DFT code projects the states on free atoms' orbitals, made orthogonal by Löwdin's method, and our own script averages over energy, so counts and shares are approximate.", "A shell's centre is the mean energy of the middle 80% of its filled states, over all its element's atoms, and its marks are the means around their 10% and 90% points. Its count includes its share of the bonds, so a formally empty shell has one too.", "In our tests against measurement (in arXiv:1505.05245 and arXiv:2007.11150), r²SCAN put the d states of Zn and Cd 1.6 to 3.2 eV too high.", "Energies are from the valence-band top, and states are counted down to −12 eV, or −17 for Ce 5d, Cd 4d, Al 3p and S 3p. A shell may have gaps between its marks, so its centre is a mean and needn't be a level. Weight in a distant band can pull a mark far out, and the centre too.", "The shares of the highest filled and the lowest empty state are means over any states that are degenerate with them. Those within 0.3 eV can differ, since a flatter band nearby can outweigh that state.", "The rest of the states lies in shells that aren't named, such as most elements' outer s, or in no orbital, as between the atoms. Most metals' empty p shells aren't projected on, so their neighbours' counts and shares take in part of that weight.", "The d shell of Ce is wide enough to take in part of the neighbours' states, so its weight in the filled states can be too high.", "These states are calculated without spin–orbit coupling, which would split Ce 4f.", "The remaining notes are on the crystal's structure and ground state.", "r²SCAN leaves the 4f electron of trivalent Ce at the Fermi level, which can make an insulator a metal. A partly filled 4f shell has several states in r²SCAN, and a calculation can end in one that is up to 0.1 eV per atom above the lowest.", "r²SCAN can choose the wrong magnetic order, or give one to a crystal that really has none."], "caution": "The crystal's structure or ground state is in some doubt; see the notes after the results.", "structure": {"cell": {"a": 10.148, "c": 6.204}, "sites": [["Ce", "6c", 0.142, 0.3783, 0], ["Cd", "2a", 0, 0, 0.2911], ["Al", "2b", "1/3", "2/3", 0.421], ["S", "2b", "1/3", "2/3", 0.782], ["S", "6c", 0.0985, 0.2502, 0.556], ["S", "6c", 0.1018, 0.5809, 0.2712]], "relaxed_in": "r²SCAN", "starting_structure": "a calculated one from the Materials Project"}, "values": {"filled_shells": {"Ce 5d": {"electrons_per_atom": 1.7, "centre_eV": null, "lower_mark_eV": null, "upper_mark_eV": -2.2}, "Ce 4f": {"electrons_per_atom": 1.2, "centre_eV": -0.29, "lower_mark_eV": -2.4, "upper_mark_eV": 0.0}, "Cd 4d": {"electrons_per_atom": 10.0, "centre_eV": -9.14, "lower_mark_eV": -9.5, "upper_mark_eV": -8.8}, "Al 3p": {"electrons_per_atom": 1.6, "centre_eV": null, "lower_mark_eV": null, "upper_mark_eV": -3.0}, "S 3p": {"electrons_per_atom": 4.7, "centre_eV": -3.08, "lower_mark_eV": -4.9, "upper_mark_eV": -1.8}}, "shares_within_0.3_eV_of_the_valence_band_top_percent": {"Ce 4f": 98, "S 3p": 2}, "shares_within_0.3_eV_of_the_conduction_band_bottom_percent": {"Ce 4f": 95, "Ce 5d": 2, "S 3p": 2, "the rest": 1}, "shares_of_the_highest_filled_state_percent": {"Ce 4f": 95, "S 3p": 4, "Ce 5d": 1}, "shares_of_the_lowest_empty_state_percent": {"Ce 4f": 89, "Ce 5d": 8, "S 3p": 1, "the rest": 2}, "other_spins_edge_below_the_valence_band_top_eV": 1.27, "other_spins_edge_above_the_conduction_band_bottom_eV": 0.6, "top_and_bottom_have_opposite_spins": false}, "ground_state": {"method": "r²SCAN", "program": "our DFT code", "energy_above_hull_meV_per_atom": 20, "magnetic_order": "ferromagnetic", "kind_of_order_is_decided_in_this_method": false}, "notes_on_the_results": {"notes": ["Part of Ce 5d lies far down, among the s bands, which pull its lower mark down to −12.7 eV, and can pull its centre too, which comes out at −4.45 eV, so neither is given as a value.", "Part of Al 3p lies far down, among the s bands, which pull its lower mark down to −12.9 eV, and can pull its centre too, which comes out at −7.23 eV, so neither is given as a value.", "The remaining notes are on the crystal's structure and ground state.", "The magnetic order is undecided, since the runs disagree on how the lowest states rank.", "Beside the open 4f shell of trivalent Ce, the gap in r²SCAN usually opens at the 4f levels, and one of this size was typically a third of HSE06's in our tests."]}, "run_times": {"this_property": ["Our DFT code, r²SCAN single point with density of states (24 atoms, 80 k-points, 441-point k-mesh for the density of states, spin-polarised): 9.2 min on 16 vCPUs (AMD EPYC)."]}}